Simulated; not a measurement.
{"formula": "Mg2Ru5AlB2", "space_group": "P4/mbm", "property": "electric field gradients and quadrupole couplings", "method": {"name": "r²SCAN", "program": "dft", "known_error": "In our tests on 74 crystals, none a known magnet or with a U, 83 quadrupole couplings lay typically 10% from the measured ones, but small ones can be far off, and in four salts with nearly degenerate d orbitals Fe's Mössbauer splittings were mostly 1.6 to 3 times too large."}, "notes": ["The gradients are for atoms at rest. Vzz is the tensor's principal value of largest size. A coupling is the size of eQVzz/h, for the isotope's tabulated quadrupole moment Q (Stone, IAEA, INDC(NDS)-0833, 2021). A site's number counts its element's sites in the structure's order.", "The gradients are those of the magnetic state, whose order, uneven filling of the orbitals or slight distortion can give a site a gradient or an asymmetry that the structure's symmetry forbids. Where it makes a site's atoms differ, the largest is given. An NQR line leaves out the hyperfine field of that order, which would split it."], "caution": "Some of these results are doubtful; see the notes after them.", "values": {"sites": {"Mg": {"Vzz_1e21_V_per_m2": -0.45, "asymmetry": 0.27, "isotope": "25Mg", "quadrupole_coupling_size_MHz": 2.14, "highest_NQR_line_MHz": 0.634}, "Ru1": {"Vzz_1e21_V_per_m2": 5.78, "asymmetry": 0.86, "isotope": "101Ru", "quadrupole_coupling_size_MHz": 64.3, "highest_NQR_line_MHz": 17.4}, "Ru2": {"Vzz_1e21_V_per_m2": 6.91, "asymmetry": 0.66, "isotope": "101Ru", "quadrupole_coupling_size_MHz": 76.8, "highest_NQR_line_MHz": 21.5}, "Al": {"Vzz_1e21_V_per_m2": 0.25, "asymmetry": 0.0, "Vzz_axis": "along c", "isotope": "27Al", "quadrupole_coupling_size_MHz": 0.869, "highest_NQR_line_MHz": 0.261}, "B": {"Vzz_1e21_V_per_m2": 0.29, "asymmetry": 0.79, "isotope": "11B", "quadrupole_coupling_size_MHz": 0.288, "highest_NQR_line_MHz": 0.158}}}, "structure": {"cell": {"a": 9.352, "c": 2.923}, "sites": [["Mg", "4g", 0.1762, 0.6762, 0], ["Ru", "2c", 0, 0.5, 0.5], ["Ru", "8j", 0.0685, 0.214, 0.5], ["Al", "2a", 0, 0, 0], ["B", "4g", 0.3742, 0.8742, 0]], "relaxed_in": "r²SCAN", "starting_structure": "a calculated one from the Alexandria database"}, "ground_state": {"method": "r²SCAN", "program": "dft", "energy_above_hull_meV_per_atom": 89, "magnetic_order": "ferromagnetic"}, "notes_on_the_results": {"notes": ["By Löwdin's projections, Al's p orbital along the axis of Vzz holds 0.73 electrons, and the two across it 0.82 each on average. These counts move charge from anions to cations, so they compare only between sites with like neighbours, and to about 0.03 electron. In our tests an imbalance of under 0.2 electron followed the gradient poorly.", "At Mg, Ru1, Ru2 and B, a coarser mesh of k-points may change the gradient by up to a quarter, or by 0.04 × 10²¹ V/m² where it is small.", "Where the asymmetry is near 1, Vzz's sign and axis say little.", "The remaining notes are on the crystal's structure and ground state.", "DFT often gives a metal weak moments that the real one lacks, so this one's may not be real.", "The ground state leaves out spin–orbit coupling, which is strong on Ru, and can change or remove the moments, and with them the order and any gap."]}, "run_times": {"this_property": ["r²SCAN single point with electric field gradients, 2 runs (20 atoms, spin-polarised): 65 s (352 k-points) and 80 s (700 k-points) on 16 vCPUs (Intel Xeon).", "r²SCAN single point (20 atoms, 360 k-points, spin-polarised): 62 s on 16 vCPUs (Intel Xeon).", "Together these used 55 vCPU-minutes."]}}